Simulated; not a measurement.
{"formula": "Cu3Pd3Te8", "space_group": "R-3m", "property": "relaxed structure and formation energy", "method": {"name": "r²SCAN+rVV10", "program": "dft"}, "notes": ["A learned potential took the relaxation's first steps, and DFT finished it. No distortion of lower symmetry was looked for, except any that an order of spins or orbitals brings, so the crystal may be unstable against one.", "The values with spin–orbit coupling rest on a further run, with no atom moved. All the others leave it out.", "The hull is built from a list of measured and predicted phases of these elements, in the same method. Most of those were relaxed by a learned potential and then loosely by DFT, which in a few left the potential's cell as it was.", "In our tests the cohesive energies of 22 transition metals missed by 0.4 eV per atom on average, and a compound carries its elements' errors in proportion.", "The states at the Fermi level are averaged over about 0.1 eV.", "A label such as Cu1 counts that element's sites, in the structure's order.", "The formation energy is relative to fcc Cu, fcc Pd (ferromagnetic in r²SCAN+rVV10, unlike the real metal; the moments lower that metal by about 10 meV per Pd atom) and trigonal Te.", "Our list of phases has no other structure of this formula, so none was compared."], "values": {"formation_energy_eV_per_atom": -0.186, "energy_above_hull_meV_per_atom": 64, "cohesive_energy_eV_per_atom": 3.46, "band_gap_eV": 0.0, "states_at_fermi_level_per_eV_per_atom": 0.66, "unenhanced_sommerfeld_coefficient_mJ_per_K2_per_mol_of_atoms": 1.56, "density_g_per_cm3": 7.47, "volume_Å3_per_atom": 24.31, "magnetic_order": "none", "formation_energy_with_spin_orbit_eV_per_atom": -0.186, "band_gap_with_spin_orbit_eV": 0.0, "states_at_fermi_level_with_spin_orbit_per_eV_per_atom": 0.62, "dimensions_of_bonding": 3, "is_polar": false, "nearest_neighbours_Å": {"Cu–Te": 2.53, "Pd–Te": 2.7}, "neighbours": {"Cu1": "6 Te at 2.67 Å [CuTe₆ octahedron]", "Cu2": "4 Te (3 at 2.53 and 1 at 2.58 Å) [CuTe₄ tetrahedron]", "Pd": "6 Te at 2.70 Å [PdTe₆ octahedron, angles 86 to 94°]", "Te1": "1 Cu at 2.58 Å and 3 Pd at 2.70 Å", "Te2": "2 Cu at 2.53 and 2.67 Å and 2 Pd at 2.70 Å"}, "shortest_distances_of_other_pairs_Å": {"Cu–Pd": 3.89, "Pd–Pd": 3.95}, "lowest_mixture_of_other_formulas": [{"formula": "PdTe2", "space_group": "P-3m1", "share_of_atoms": 0.643, "formation_energy_eV_per_atom": -0.349, "structure_is_from": "the Materials Project"}, {"formula": "Cu7Te4", "space_group": "P-3m1", "share_of_atoms": 0.196, "formation_energy_eV_per_atom": -0.071, "structure_is_from": "OQMD"}, {"formula": "Cu5Te4", "space_group": "Pmm2", "share_of_atoms": 0.161, "formation_energy_eV_per_atom": -0.076, "structure_is_from": "our own calculations"}], "energy_above_that_mixture_meV_per_atom": 64}, "structure": {"cell": {"a": 7.904, "c": 18.875}, "sites": [["Cu", "3a", 0, 0, 0], ["Cu", "6c", 0, 0, 0.3796], ["Pd", "9d", 0.5, 0, 0.5], ["Te", "6c", 0, 0, 0.2432], ["Te", "18h", 0.1562, 0.8438, 0.085]], "relaxed_in": "r²SCAN+rVV10", "before_relaxation": {"source": "a calculated one from the Alexandria database", "space_group": "R-3m", "cell": {"a": 8.016, "c": 19.024}, "sites": [["Cu", "3a", 0, 0, 0], ["Cu", "6c", 0, 0, 0.3801], ["Pd", "9d", 0.5, 0, 0.5], ["Te", "6c", 0, 0, 0.2423], ["Te", "18h", 0.1552, 0.8448, 0.085]]}}, "notes_on_the_results": {"notes": ["Through its 6 Te, Cu1 shares edges with 6 Pd, and corners with 6 Cu (Cu–Te–Cu 126°). Through its 4 Te, Cu2 shares corners with 3 Cu (Cu–Te–Cu 126°) and 9 Pd. Through its 6 Te, Pd shares edges with 2 Cu and 4 Pd, and corners with 6 Cu.", "No lower state came from starting with parallel spins."], "on_the_method": {"known_error": "On compounds with a large volume per atom in our tests, it missed measured formation enthalpies by 0.06 eV per atom and volumes by 1.7% on average. Its competing phases and elements may have used any of our builds. Put on one zero, their energies agreed within 0.13 meV per atom in nine of ten, but about one magnetic run in fifty ended in another state."}}, "run_times": {"relaxation_and_ground_state": ["The learned potential PET-MAD, first guess at the structure, which DFT may not use (14 atoms): 12 s on 4 vCPUs (AMD EPYC).", "r²SCAN+rVV10 single point, 2 runs (14 atoms): 20 s (98 k-points, light settings) and 46 s (3×3×3 k-mesh, spin-polarised) on 4 vCPUs (Intel Xeon).", "r²SCAN+rVV10 single point, 3 runs (14 atoms): from 5 s to 34 s (both of those: 98 k-points, spin-polarised, light settings) on 16 vCPUs, summing to 54 s.", "r²SCAN+rVV10 relaxation (14 atoms, 5×5×5 k-mesh, 6 steps): 17 s on 16 vCPUs (Intel Xeon).", "r²SCAN+rVV10 single point with band energies (14 atoms, 5×5×5 k-mesh, bands at 91 k-points): 49 s on 16 vCPUs (Intel Xeon).", "r²SCAN+rVV10 single point with density of states (14 atoms, 4×4×4 k-mesh, 8×8×8 k-mesh for the density of states): 7 s on 16 vCPUs (AMD EPYC).", "r²SCAN+rVV10+SOC single point with density of states (14 atoms, 4×4×4 k-mesh, 8×8×8 k-mesh for the density of states): 57 s on 16 vCPUs (Intel Xeon).", "Together these used 54 vCPU-minutes."]}}